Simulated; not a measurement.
{"formula": "HfPt9In2", "space_group": "P4/mmm", "property": "plasma frequency and Fermi velocity", "method": {"name": "r²SCAN", "program": "The DFT code and BoltzTraP2 26.3.1", "known_error": "In our tests on 28 metals, its plasma frequencies missed the measured ones by 13% in the median and were mostly too high, most of all in the magnets Fe and FeSn, at 1.7 and 2.6 times the measured."}, "notes": ["BoltzTraP2 interpolated the bands from 1734 irreducible k-points. The sums over the Fermi surface are at 300 K, without spin–orbit coupling. The plasma frequency is Drude's, unscreened. All electrons are taken to have one mean free path λ, which isn't calculated. Correlations that make electrons heavier are left out."], "structure": {"cell": {"a": 4.015, "c": 12.01}, "sites": [["Hf", "1a", 0, 0, 0], ["Pt", "1c", 0.5, 0.5, 0], ["Pt", "2e", 0, 0.5, 0.5], ["Pt", "2h", 0.5, 0.5, 0.3323], ["Pt", "4i", 0, 0.5, 0.1631], ["In", "2g", 0, 0, 0.3349]], "relaxed_in": "r²SCAN", "starting_structure": "a calculated one from the Alexandria database"}, "values": {"plasma_frequency_eV": 3.59, "rms_fermi_velocity_1e5_m_per_s": 3.7, "resistivity_times_mean_free_path_1e-16_ohm_m2": 15.7, "lowest_plasma_frequency_eV": 3.41, "highest_plasma_frequency_eV": 3.68, "resistivity_times_mean_free_path_along_best_axis_1e-16_ohm_m2": 14.9, "resistivity_times_mean_free_path_along_worst_axis_1e-16_ohm_m2": 17.9}, "ground_state": {"method": "r²SCAN", "program": "dft", "energy_above_hull_meV_per_atom": 0, "magnetic_order": "none"}, "notes_on_the_results": {"notes": ["The plasma frequency is 3.68 eV in the ab plane and 3.41 along c, with a root mean square of 3.59. On their own k-mesh, these sums have 0.58 states per eV and atom at the Fermi level.", "The resistivity times λ is 14.9 × 10⁻¹⁶ Ω m² in the ab plane and 17.9 along c, with a harmonic mean of 15.7."]}, "run_times": {"this_property": ["r²SCAN single point with band energies (12 atoms, 256 k-points, bands at 50 k-points): 27 s on 4 vCPUs (AMD EPYC).", "r²SCAN single point with band energies, 9 runs (12 atoms, 256 k-points): from 12 s (bands at 115 k-points) to 38 s (bands at 320 k-points) on 16 vCPUs (AMD EPYC), summing to 4.0 min.", "BoltzTraP2, band interpolation and Boltzmann transport, 5 runs (12 atoms, 9 bands): from 4 s (50 irreducible k-points) to 24 s (1,734 irreducible k-points) on 4 vCPUs (Intel Xeon), summing to 42 s.", "Together these used 69 vCPU-minutes."]}}